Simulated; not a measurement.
{"formula": "KTlSiSeS2", "space_group": "C2/m", "property": "spin–orbit splittings at the band edges", "method": {"name": "r²SCAN with spin–orbit coupling", "program": "dft", "known_error": "In our tests on 11 semiconductors with no atom heavier than tellurium, r²SCAN's split-off energies were typically 5% under the measured ones (in Carrier and Wei, arXiv:cond-mat/0403409), while its gaps are usually too narrow, and its spin splittings have had only one test against measurement (Sakano et al., arXiv:1205.3005)."}, "notes": ["The bands, and so the gap, were made self-consistent with spin–orbit coupling, with no atom moved.", "The crystal has an inversion, which with time reversal keeps every level twofold, so no band's spins are split.", "Coordinates of k are in the reciprocal axes of the conventional cell.", "The remaining notes are on the crystal's structure and ground state.", "The gap in r²SCAN+rVV10 is typically 20 to 30% too narrow, by our tests."], "values": {"r²SCAN_gap_without_the_coupling_eV": 2.3, "r²SCAN_gap_with_the_coupling_eV": 2.23, "valence_top_at": "near k = (0.54, 0.47, −0.15)", "conduction_bottom_at": "near k = (0.08, 0, −0.42)", "valence_spin_splitting_meV": 0, "valence_spin_splitting_coefficient_α_eV_Å": 0, "conduction_spin_splitting_meV": 0, "conduction_spin_splitting_coefficient_α_eV_Å": 0}, "structure": {"cell": {"a": 12.746, "b": 6.669, "c": 9.316, "beta": 123.71}, "sites": [["K", "4i", 0.2135, 0, 0.8329], ["Tl", "4i", 0.4012, 0, 0.6057], ["Si", "4i", 0.1119, 0, 0.177], ["Se", "4i", 0.1022, 0, 0.4087], ["S", "4g", 0, 0.2431, 0], ["S", "4i", 0.2931, 0, 0.2275]], "relaxed_in": "r²SCAN+rVV10", "starting_structure": "a calculated one from the Open Quantum Materials Database"}, "ground_state": {"method": "r²SCAN+rVV10", "program": "dft", "energy_above_hull_meV_per_atom": 9, "magnetic_order": "none"}, "notes_on_the_results": {"notes": ["Without the coupling, neither edge is a threefold level that lies clear of the other bands, so no split-off energy is given."]}, "run_times": {"this_property": ["r²SCAN single point, 2 runs (12 atoms): 6 s (36 k-points) and 28 s (120 k-points) on 4 vCPUs.", "r²SCAN single point with band energies (12 atoms, 36 k-points, bands at 77 k-points): 14 s on 16 vCPUs (Intel Xeon).", "r²SCAN single point with band energies, 2 runs (12 atoms, 36 k-points): 17 s (bands at 15 k-points) and 19 s (bands at 23 k-points) on 4 vCPUs (Intel Xeon).", "r²SCAN+SOC single point with band energies (12 atoms, 36 k-points, with a search for the band edges over many further k-points): 14 s on 16 vCPUs (Intel Xeon).", "Together these used 12 vCPU-minutes."]}}